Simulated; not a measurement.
{"formula": "CrPO4", "space_group": "Pnma", "property": "a calculation that gave no result", "of": {"calculation": "magnetocrystalline anisotropy", "settings": {"functional": "r2SCAN", "self-consistent": false}}, "method": {"name": "magnetocrystalline anisotropy, for the crystal as relaxed in r²SCAN+U (U = 1 eV on Cr)", "program": "dft"}, "notes": ["The remaining notes are on the crystal's structure and ground state.", "In our tests on oxides, the gap in r²SCAN with a U missed measured ones by 0.5 eV on average, and was about as often too wide as too narrow.", "r²SCAN+U can choose the wrong magnetic order, or give one to a crystal that really has none."], "structure": {"cell": {"a": 8.623, "b": 6.275, "c": 4.674}, "sites": [["Cr", "4a", 0, 0, 0], ["P", "4c", 0.1767, 0.25, 0.4776], ["O", "4c", 0.1183, 0.25, 0.7962], ["O", "4c", 0.3587, 0.25, 0.4419], ["O", "8d", 0.1228, 0.0468, 0.3364]], "relaxed_in": "r²SCAN+U (U = 1 eV on Cr)", "starting_structure": "a calculated one from the Alexandria database"}, "ground_state": {"method": "r²SCAN+U", "program": "dft", "energy_above_hull_meV_per_atom": 13, "magnetic_order": "antiferromagnetic"}, "notes_on_the_results": {"notes": ["The anisotropy is not settled, since the spins' response to spin–orbit coupling comes out unstable. An unstable response may be the method's fault, or the calculated collinear order may be no minimum.", "The remaining notes are on the crystal's structure and ground state.", "The crystal lies 13 meV per atom above another structure of this formula, a measured one (COD 1544344) in space group Imma."]}, "run_times": {"this_calculation": ["r²SCAN single point with force-theorem magnetic anisotropy, stopped by an error, 3 runs (24 atoms, 54 k-points, spin-polarised): 32 to 59 s each on 16 vCPUs (AMD EPYC), summing to 2.1 min."]}}